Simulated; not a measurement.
{"formula": "Ag5Al7", "space_group": "Pmm2", "property": "optical response and colour of a metal", "method": {"name": "r²SCAN", "program": "dft", "known_error": "In our tests on 21 metals, its reflectance near 633 nm missed the measured one by 4 percentage points in the median, but by 19 to 28 in copper, TiN and AuAl₂, and in an earlier test by 38 in VN."}, "notes": ["The spectrum is that of independent particles, without local fields or spin–orbit coupling. The free electrons' damping isn't calculated, but taken as 0.1 eV. The transitions between bands are smeared by 0.1 eV, and their lifetimes, which would smooth peaks and dips, are left out.", "A reflectance is a flat surface's at normal incidence, and the colour is that of its mirror reflection in daylight. They and ε are means over polarisations. The film is free-standing and has that mean ε, and the sunlight is AM1.5G. The sphere is far smaller than the wavelength, and a value for a range is a mean over photon energy.", "r²SCAN puts the filled d bands of Ag too high, so any transitions from them begin too low, in a true metal by some tenths of an eV.", "The lowest plasmon is taken as the first energy at which ε₁ rises through zero with an ε₂ under 2, or under 5 if that zero is sharp. The strongest peak of energy loss can lie far higher. Over 8 eV ε₁ often grazes zero, so the plasmon can be many eV wide, and another zero could have counted. Its energy hasn't been tested against measurement."], "values": {"unscreened_plasma_energy_of_free_electrons_eV": 5.93, "least_unscreened_plasma_energy_over_polarisations_eV": 5.64, "polarisation_of_plasmon_and_onset": "along a", "lowest_plasmon_eV": 12.99, "interband_onset_eV": null, "reflectance_percent": {"450 nm": 77, "550 nm": 79, "633 nm": 79, "650 nm": 80}, "permittivity_at_633_nm": {"ε1": -26, "ε2": 23}, "interband_ε2": {"0.5 eV": 198, "0.75 eV": 117, "1 eV": 74, "1.25 eV": 52, "1.5 eV": 37, "2 eV": 23, "3 eV": 11, "5 eV": 2.9}, "plasmonic_quality_−ε1/ε2_at_633_nm": 1.1, "colour_CIELAB": {"L*": 91, "a*": 0, "b*": 1, "C*": 1}, "sunlight_absorbed_by_an_opaque_piece_percent": 19, "daylight_through_a_10_nm_film_percent": 15, "width_of_hyperbolic_range_eV": 0.0, "absorption_of_a_small_sphere_in_water_um2_per_um3": {"400 to 700 nm": 8.0, "700 to 1350 nm": 1.7}, "mean_interband_ε2_from_800_to_2500_nm": 86}, "structure": {"cell": {"a": 2.872, "b": 8.52, "c": 8.035}, "sites": [["Ag", "1a", 0, 0, 0], ["Ag", "2g", 0, 0.3343, 0.467], ["Ag", "2h", 0.5, 0.1686, 0.7308], ["Al", "1a", 0, 0, 0.488], ["Al", "1d", 0.5, 0.5, 0.2164], ["Al", "1d", 0.5, 0.5, 0.7195], ["Al", "2g", 0, 0.333, 0.9707], ["Al", "2h", 0.5, 0.1668, 0.2342]], "relaxed_in": "r²SCAN", "starting_structure": "a calculated one from the Alexandria database"}, "ground_state": {"method": "r²SCAN", "program": "dft", "energy_above_hull_meV_per_atom": 33, "magnetic_order": "none"}, "notes_on_the_results": {"notes": ["The free electrons' plasma energy is 5.93 eV (6.4 along a, 5.6 along b and 5.8 along c). The plasmon is given for light polarised along a, where the crystal conducts best. With the transitions between bands, the lowest plasmon lies at 12.99 eV, where that polarisation's ε₁ rises through zero and ε₂, with the free electrons' part, is 1.1.", "For light polarised along a, the ε₂ of the transitions between bands is already over 1 at 0.3 eV, the lowest energy that is looked at, so no onset is given. A clear window, in which it stays under 1 just above the plasmon, is looked for only where the plasmon lies under 5 eV.", "At 633 nm, depending on the polarisation, it reflects 81% along a, 78% along b and 78% along c, a contrast of 4 points by the unrounded values.", "The absorption of a small sphere of it in water has no strong, clear peak between 0.5 and 5 eV, but rises to 147 μm² per μm³ by 5 eV. The sphere's plasmon needs ε₁ near −3.5 and a small ε₂."]}, "run_times": {"this_property": ["r²SCAN single point with independent-particle optics (12 atoms, 320 k-points, 160-point k-mesh for the optics, 119 bands, k·p interpolation between the k-points): 2.0 min on 4 vCPUs (Intel Xeon)."]}}